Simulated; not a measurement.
{"formula": "Zr2TaRu3", "space_group": "Cmmm", "property": "Mössbauer parameters", "of": {"nucleus": "99Ru"}, "method": {"name": "r²SCAN", "program": "dft", "known_error": "In our tests its isomer shifts missed 11 measured ones by 0.06 mm/s on average, of a range of 1.9."}, "notes": ["The parameters are for atoms at rest. Velocities are for the γ ray of 89.4 keV. The coupling is eQVzz, for the excited level's tabulated quadrupole moment Q of +231 mb (Stone, IAEA, INDC(NDS)-0833, 2021). A site's number counts its element's sites in the structure's order.", "The isomer shift is against Ru metal, from the density at the nucleus by a straight line that is fitted to the measured shifts of 11 sites. Four of those are complex ions, which we calculated in salts of our own choice. We haven't compared this nucleus's calculated couplings with measured ones.", "Spin–orbit coupling is left out, which can move the gradients at and beside Ta. In our tests it moved some heavy elements' by next to nothing, and Bi's in Bi₂Se₃ by over half."], "values": {"sites": {"Ru1": {"isomer_shift_mm_per_s": -0.06, "quadrupole_coupling_mm_per_s": -0.25, "Vzz_1e21_V_per_m2": -3.25, "asymmetry": 0.29, "Vzz_axis": "along a"}, "Ru2": {"isomer_shift_mm_per_s": -0.04, "quadrupole_coupling_mm_per_s": 0.1, "Vzz_1e21_V_per_m2": 1.26, "asymmetry": 0.11, "Vzz_axis": "along a"}}, "mean_isomer_shift_mm_per_s": -0.05}, "structure": {"cell": {"a": 4.566, "b": 13.666, "c": 3.212}, "sites": [["Zr", "4i", 0, 0.3348, 0], ["Ta", "2a", 0, 0, 0], ["Ru", "2c", 0.5, 0, 0.5], ["Ru", "4j", 0, 0.161, 0.5]], "relaxed_in": "r²SCAN", "starting_structure": "a calculated one from the Alexandria database"}, "ground_state": {"method": "r²SCAN", "program": "dft", "energy_above_hull_meV_per_atom": 30, "magnetic_order": "none"}, "notes_on_the_results": {"notes": ["By Löwdin's projections, Ru1's d orbitals hold 7.39 electrons, and dxy + dx²−y² − (dxz + dyz)/2 − dz² is +0.05, with z along the axis of Vzz; Ru2's d orbitals hold 7.41 electrons, and dxy + dx²−y² − (dxz + dyz)/2 − dz² is −0.04, with z along the axis of Vzz. These counts move charge from anions to cations, so they compare only between sites with like neighbours, and to about 0.03 electron. A positive imbalance makes Vzz more positive, but uneven p orbitals, which aren't counted, often outweigh it."]}, "run_times": {"this_property": ["r²SCAN single point with electric field gradients (6 atoms, 3,900 k-points): 17 s on 16 vCPUs (AMD EPYC).", "r²SCAN single point with electric field gradients (6 atoms, 1,920 k-points): 33 s on 4 vCPUs (AMD EPYC).", "r²SCAN single point (6 atoms, 864 k-points): 21 s on 4 vCPUs (AMD EPYC).", "Together these used 8.1 vCPU-minutes."]}}